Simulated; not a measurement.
{"formula": "Ru", "space_group": "P6_3/mmc", "property": "a calculation that gave no result", "of": {"calculation": "a search for hops corrected by DFT", "settings": {"ion": "Ru", "by": "interstitial", "directions": 3}}, "method": {"name": "a search for hops corrected by DFT, for the crystal as relaxed in r²SCAN", "program": "UPET 0.3.1, and the DFT code"}, "notes": ["The remaining notes are on the crystal's structure and ground state.", "A crystal with this formula and space group has been made, but this one began from another, predicted structure, and needn't have the same arrangement of atoms."], "structure": {"cell": {"a": 2.688, "c": 8.652}, "sites": [["Ru", "2a", 0, 0, 0], ["Ru", "2c", "1/3", "2/3", 0.25]], "relaxed_in": "r²SCAN", "starting_structure": "a calculated one from the Alexandria database"}, "ground_state": {"method": "r²SCAN", "program": "dft", "energy_above_hull_meV_per_atom": 89, "magnetic_order": "none"}, "notes_on_the_results": {"notes": ["No barrier is given for interstitial Ru in all three directions, since DFT moves the atoms at the two ends of one hop by over a third of its length in all, so one end may have slid into the other. The search ran in the learned potential PET-MAD, in a supercell of 48 atoms that repeats every 8.7 Å, with the crystal's lattice held. The interstitial is neutral, since the crystal is a metal. As the potential relaxes it in this supercell, without DFT, the interstitial can rest in several forms. Form A is a pair of Ru atoms 2.16 Å apart that share one Ru1 site. Form B, which is 0.59 eV higher, is a pair of Ru atoms 2.19 Å apart that share one Ru2 site. Form C, which is 0.77 eV higher, is at (0.00, 0.00, 0.16), with 4 Ru at 2.17 to 2.24 Å. In r²SCAN, form A is the lowest, and form B is as low. As DFT relaxed form B, an atom moved 0.8 Å, so its energy may be another form's. Energies are counted from the interstitial's lowest form, and the potential's values, in the same supercell, are in brackets. Those values, all of the potential's other figures below and the lengths of the hops come from structures that the potential relaxed and DFT didn't. The interstitial's hops calculated in r²SCAN are one from form A to form A, in which 3 atoms move together, by 1.20, 1.08 and 1.08 Å, with its saddle at 0.47 eV (0.58); one from form A to form B, in which 3 atoms move together, by 1.08, 0.98 and 0.86 Å, at 0.60 eV (0.60); one from form A to form B, in which 3 atoms move together, by 1.54, 1.08 and 0.98 Å, at 1.01 eV (0.77). The potential's own energies, on structures that it relaxed and DFT didn't, give 0.60 eV in this supercell. Taken as they stand, DFT's give a path in all three directions at 0.60 eV. That figure fails a check, so it may be far off, and doesn't count as a value. DFT starts each form from the potential's structure, and can relax it into another, so two forms with one energy in DFT may have become the same. In the supercell the potential has 0.58 eV for the saddle that limits its own easiest path, and on the same structures, with no atom moved, a second potential, PET-OMat, has 0.61 eV.", "The remaining notes are on the crystal's structure and ground state.", "Another structure of this formula, a measured one (COD 9017842) in space group P6_3/mmc too but with its atoms arranged differently, lies 88 meV per atom below the crystal."]}, "run_times": {"this_calculation": ["The learned potential PET-MAD, relaxations and nudged elastic bands for an interstitial's hops, then single points of the smaller cell in PET-OMat (49 atoms, at least 11 paths, minima and saddles relaxed again with 289 atoms): 31 min on 16 vCPUs (AMD EPYC).", "The learned potential PET-MAD, finite-difference Hessian to precondition DFT's steps, 5 runs (49 atoms): 31 to 50 s each on 4 vCPUs, summing to 3.0 min.", "r²SCAN single point, 21 runs (49 atoms, 5×5×5 k-mesh): 55 s to 3.1 min each on 16 vCPUs (AMD EPYC), summing to 46 min.", "Together these used 21 vCPU-hours."]}}